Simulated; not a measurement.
{"property": "core-level binding energies and their shifts (XPS)", "surface": "amorphous Ta₂O₅ with 4.7 OH per nm²", "species": "What this step leaves on the surface.", "step": "First ligand exchange, on amorphous Ta₂O₅ with 4.7 OH per nm²: AlMe₂(OiPr) monomer binds at O–H and loses Me as CH₄", "equation": "O–H* + AlMe₂(OiPr) → O–AlMe(OiPr)* + CH₄", "notation": "A star marks what is bound to the surface. Me is methyl and OiPr is isopropoxo. AlMe₂(OiPr) arrives as a monomer. Such compounds can form dimers or chains, and the energies leave out what it takes to part those.", "molecules": ["AlMe₂(OiPr), isopropoxodimethylaluminium (DMAI)", "CH₄, methane"], "structure_from": "r²SCAN+rVV10 in our DFT code relaxed it, after a search with a learned potential. In that functional the step's energy is -3.46 eV, where a negative one is downhill. That doesn't show that the step occurs, and the product may have lower forms.", "series": ["Core levels after a step on several surfaces: AlMe₂(OiPr) monomer binds at X–H and loses Me as CH₄, changing the surface", "Core levels after a step on amorphous Ta₂O₅ with 4.7 OH per nm²: a precursor of Al binds at O–H and loses Me as CH₄, changing the rest of the precursor", "Core levels after a step on amorphous Ta₂O₅ with 4.7 OH per nm²: AlMe₂(OiPr) monomer loses one Me after another, the first as it arrives from the gas, changing the number of ligands already lost"], "slab": "The slab was cut from a glass that the learned potential PET-MAD-S 1.6 quenched from the melt, and that r²SCAN+rVV10 relaxed to zero stress. Its lower part is held, and carries three split water molecules. That potential placed the water, and annealed the slab, and r²SCAN+rVV10 then chose among several forms. Here its cell has 67 O, 24 Ta, 21 H, Al and 4 C in all, on 1.27 nm², which makes 0.79 of the added species per nm². This is one patch of 1.3 nm² of one glass, whose sites differ from each other and from other patches'. The clean face is metastable, as a rearranged form of a slab of 102 atoms lies about 1.0 eV lower in r²SCAN+rVV10.", "definition": "A binding energy is the energy that takes one electron out of that atom's core shell, with the other electrons relaxed and the nuclei held, as in the main line of an X-ray photoelectron spectrum (XPS). It counts from the clean face's vacuum level, with the substrate's own lines held where they are on the clean face, as spectra are aligned in practice. A measured spectrum counts from the sample's Fermi level, and so lies several eV lower, so it's the distances between the lines here, the substrate's included, that compare with one. A shift is this line less the other, so that a positive one is a higher binding energy. Its initial-state part is the change in the depth of the shell's Kohn–Sham level without a hole, and its final-state part is the rest, which is negative where the hole is better screened. Satellites, multiplets and vibrations are left out.", "method": "Plane-wave PAW DFT in VASP 6.6.1, in r²SCAN, HSE06 and PBEsol, all on that one structure, with a cutoff of 450 eV, real-space projectors, Gaussian smearing of 0.05 eV, the Γ point, and the Coulomb kernel cut off across the vacuum. The PAW files are O, Ta_pv, H, Al_GW and C. Each energy is the difference of two self-consistent total energies, with and without the hole (ΔSCF). The hole is spherical and has no spin, and the rest of the core is frozen. The runs have no spin. The electron leaves the slab. Our own classical correction turns the thin slab, with a hole in every cell, into a thick solid with one hole. It treats the hole as a charge in a layered dielectric (after Komsa and Pasquarello, Phys. Rev. Lett. 110, 095505, 2013), whose permittivity is the slab's own answer to a field in r²SCAN. With a hole the bands' fillings are held, with few or no empty bands, so VASP's warnings of too few bands and of their order are expected. The energy is minimised until a step gains under 3 meV, or for at most 16 steps (twice, if those still gain over 30), in PBEsol from the ground state's orbitals, and then in each other functional from the last one's. That aims at the state which grows out of the ground state, though where the hole pulls an empty level down, electrons can drift into it. Charges are Bader's, from critic2, and count the hole's own. They're only a rough guide to a shift, since a hole makes its atom's basin swell, and the border between two atoms of one element moves easily. So a species' gain of Bader electrons overstates what the hole draws from the slab, most of all where its atom is bonded to the surface. A bond here is a distance within about 0.4 Å of the sum of two covalent radii. For H that is 0.3 Å, so a line's fragment may be named without an H that bridges to the surface.", "scale": "The calculation gives only differences, so each functional is made to match one measured line of each element, which no shift depends on: Al 2p3/2 at 72.7 eV from the Fermi level in aluminium (as given by Preobrajenski et al., 2021), with HSE06 made to match r²SCAN on AlCl3 gas instead; O 1s at 539.9 eV in H2O gas (as given by Ozaki et al., 2016); C 1s at 290.84 eV in CH4 gas (as given by Wang and Chong, 2025); Ta 4f7/2 at 21.6 eV from the Fermi level in tantalum (as given by the X-Ray Data Booklet), with HSE06 made to match r²SCAN on TaCl5 gas instead. ", "known_errors": "Our lab check was on OH, water and small molecules on oxides, half of them on TiO₂. r²SCAN missed 14 measured shifts between two lines of one element in one sample by 0.30 eV on average, or 11% of their mean size (HSE06 by 0.31 eV and PBEsol by 0.29 eV), and by 1.1 at most, and had the right sign in 14 of the 14 of 0.2 eV or more. It missed 4 distances between lines of unlike elements by 0.34 eV on average, or 0.16% (HSE06 by 0.26 eV and PBEsol by 0.53 eV), and by 0.5 at most. That met our own marks. It had no case like this one, with such a species on this sort of substrate, so these values' errors may be larger. The scale of Al and Ta is set in a metallic crystal, and carries over to other materials less well. On such scales r²SCAN's binding energies of gases were off from measurements by -0.1 to +0.1 eV for Sn, -1.2 to -0.3 eV for Ti, -1.1 to -0.3 eV for Cr, +0.3 to +0.4 eV for Fe and +0.2 to +0.9 eV for Co (at most 0.3%), and no other element was tested. A distance between such a line and another element's has that error too, and shifts between like compounds should be surer. On the molecules by which we chose the PAW files, r²SCAN's shifts differed on average from those of all-electron PySCF, whose whole core relaxes, by 0.15 eV for Al (6%; 6 molecules; 0.09 eV in the final-state part alone), 0.03 eV for O (2%; 8 molecules; 0.05 eV in the final-state part alone), 0.05 eV for C (1%; 10 molecules; 0.03 eV in the final-state part alone) and 0.19 eV for Ta (6%; 3 molecules; 0.07 eV in the final-state part alone). In tests on a few insulators and semiconductors, a line moved by 0.03 eV on average and 0.16 at most with the holes twice as far apart, at the same coverage (21 holes, in PBEsol); by 0.03 eV on average and 0.10 at most with a thicker slab (9 holes, in PBEsol); by 0.01 eV on average and 0.08 at most with a finer k-mesh (15 holes, in PBEsol); by 0.03 eV on average and 0.13 at most with a cutoff of 600 eV and exact projectors (9 holes, in r²SCAN). Between our thin slabs of one compound, the distance of the substrate's own lines from each other varies by up to about 0.4 eV (0.7 in SrTiO₃). No shift of a surface species from a free molecule was checked against measurements, and such a one also has the error of the face's vacuum level. The lines are for this coverage, and include the field of the species in the other cells. In three PBEsol tests outside metals, a quarter of the coverage moved a line by 0.14 to 0.37 eV, or 14 to 27% of the species' change to the vacuum level. A line also depends on its structure: bonds 0.02 Å shorter moved one molecule's Hf 4f by 0.22 eV.", "substrate": {"about": "Its own lines are of a hole on one atom near the clean slab's middle, which is only 6 Å under its outermost atoms, moved by their initial-state shifts to the mean of that element's atoms there.", "binding_energy_eV": {"Ta 4f7/2": {"r²SCAN": 31.09, "HSE06": 31.19, "PBEsol": 30.48}, "O 1s": {"r²SCAN": 535.23, "HSE06": 535.32, "PBEsol": 535.34}}, "standard_deviation_of_those_atoms'_levels_in_r²SCAN_eV": {"Ta": 0.24, "O": 0.39}, "electronic_permittivity_in_the_slab's_middle_in_r²SCAN": 4.7, "change_of_the_vacuum_level_from_the_clean_face's_in_r²SCAN_eV": 0.3}, "lines": [{"line": "Al 2p3/2", "atom": "Al1", "which_is": "Al in C4H10AlO, bonded to O and C, and to 2 O of the surface", "atoms_like_it_with_itself": 1, "bond_lengths_ang": {"O": [1.74], "C": [1.94], "surface O": [1.82, 1.84]}, "height_over_the_clean_face's_outermost_heavy_atom_ang": -0.1, "binding_energy_eV": {"r²SCAN": 78.21, "HSE06": 78.2, "PBEsol": 78.05}, "shifts": [{"from": "free AlMe2(OiPr)'s Al bonded to O and 2 C", "eV": {"r²SCAN": -1.23, "HSE06": -1.23, "PBEsol": -1.32}, "initial-state_part_in_r²SCAN_eV": -0.09, "final-state_part_in_r²SCAN_eV": -1.14}], "in_r²SCAN": {"bader_charge_without_and_with_the_hole_e": [2.41, 2.74], "species'_gain_of_bader_electrons_with_the_hole": 0.26, "correction_for_the_hole's_images_already_included_eV": 2.72}}, {"line": "O 1s", "atom": "O2", "which_is": "O in C4H10AlO, bonded to C and Al", "atoms_like_it_with_itself": 1, "bond_lengths_ang": {"C": [1.43], "Al": [1.74]}, "hydrogen_bonds": ["accepted from O, 1.64 Å from the H"], "height_over_the_clean_face's_outermost_heavy_atom_ang": 1.1, "binding_energy_eV": {"r²SCAN": 535.67, "HSE06": 535.65, "PBEsol": 535.79}, "shifts": [{"from": "the substrate's own line", "eV": {"r²SCAN": 0.44, "HSE06": 0.33, "PBEsol": 0.45}, "initial-state_part_in_r²SCAN_eV": -0.9, "final-state_part_in_r²SCAN_eV": 1.34}, {"from": "free AlMe2(OiPr)'s O bonded to C and Al", "eV": {"r²SCAN": -1.13, "HSE06": -1.1, "PBEsol": -1.13}, "initial-state_part_in_r²SCAN_eV": -0.14, "final-state_part_in_r²SCAN_eV": -0.99}], "in_r²SCAN": {"bader_charge_without_and_with_the_hole_e": [-1.37, -0.78], "species'_gain_of_bader_electrons_with_the_hole": 0.13, "correction_for_the_hole's_images_already_included_eV": 2.9}}, {"line": "C 1s", "atom": "C3", "which_is": "C in C4H10AlO, bonded to 3 H and Al", "atoms_like_it_with_itself": 1, "bond_lengths_ang": {"H": [1.09, 1.09, 1.1], "Al": [1.94]}, "height_over_the_clean_face's_outermost_heavy_atom_ang": 0.3, "binding_energy_eV": {"r²SCAN": 287.93, "HSE06": 287.98, "PBEsol": 288.0}, "shifts": [{"from": "free AlMe2(OiPr)'s C bonded to 3 H and Al", "eV": {"r²SCAN": -1.65, "HSE06": -1.63, "PBEsol": -1.68}, "initial-state_part_in_r²SCAN_eV": -0.61, "final-state_part_in_r²SCAN_eV": -1.04}], "in_r²SCAN": {"bader_charge_without_and_with_the_hole_e": [-0.72, -1.37], "species'_gain_of_bader_electrons_with_the_hole": 0.1, "correction_for_the_hole's_images_already_included_eV": 2.79}}, {"line": "C 1s", "atom": "C4", "which_is": "C in C4H10AlO, bonded to H, O and 2 C", "atoms_like_it_with_itself": 1, "bond_lengths_ang": {"H": [1.1], "O": [1.43], "C": [1.52, 1.52]}, "height_over_the_clean_face's_outermost_heavy_atom_ang": 1.5, "binding_energy_eV": {"r²SCAN": 290.8, "HSE06": 290.86, "PBEsol": 290.82}, "shifts": [{"from": "free AlMe2(OiPr)'s C bonded to H, O and 2 C", "eV": {"r²SCAN": -1.09, "HSE06": -1.08, "PBEsol": -1.12}, "initial-state_part_in_r²SCAN_eV": -0.23, "final-state_part_in_r²SCAN_eV": -0.86}], "in_r²SCAN": {"bader_charge_without_and_with_the_hole_e": [0.55, -0.55], "species'_gain_of_bader_electrons_with_the_hole": 0.08, "correction_for_the_hole's_images_already_included_eV": 3.0}}, {"line": "C 1s", "atom": "C5", "which_is": "C in C4H10AlO, bonded to 3 H and C", "atoms_like_it_with_itself": 2, "bond_lengths_ang": {"H": [1.09, 1.09, 1.09], "C": [1.52]}, "height_over_the_clean_face's_outermost_heavy_atom_ang": 2.9, "binding_energy_eV": {"r²SCAN": 289.32, "HSE06": 289.35, "PBEsol": 289.33}, "shifts": [{"from": "free AlMe2(OiPr)'s C bonded to 3 H and C", "eV": {"r²SCAN": -0.97, "HSE06": -0.95, "PBEsol": -0.99}, "initial-state_part_in_r²SCAN_eV": -0.27, "final-state_part_in_r²SCAN_eV": -0.7}], "in_r²SCAN": {"bader_charge_without_and_with_the_hole_e": [0.04, -1.08], "species'_gain_of_bader_electrons_with_the_hole": 0.06, "correction_for_the_hole's_images_already_included_eV": 3.19}}, {"line": "O 1s", "atom": "O6", "which_is": "surface O bonded to H and Ta, and to Al of the species", "atoms_like_it_with_itself": 1, "bond_lengths_ang": {"H": [0.97], "Ta": [2.14], "species Al": [1.82]}, "height_over_the_clean_face's_outermost_heavy_atom_ang": -1.0, "binding_energy_eV": {"r²SCAN": 536.99, "HSE06": 537.0, "PBEsol": 536.94}, "shifts": [{"from": "the substrate's own line", "eV": {"r²SCAN": 1.75, "HSE06": 1.68, "PBEsol": 1.59}, "initial-state_part_in_r²SCAN_eV": 0.38, "final-state_part_in_r²SCAN_eV": 1.37}], "in_r²SCAN": {"bader_charge_without_and_with_the_hole_e": [-1.42, null], "correction_for_the_hole's_images_already_included_eV": 2.58}}, {"line": "O 1s", "atom": "O7", "which_is": "surface O bonded to 2 Ta, and to Al of the species", "atoms_like_it_with_itself": 1, "bond_lengths_ang": {"Ta": [2.03, 2.08], "species Al": [1.84]}, "height_over_the_clean_face's_outermost_heavy_atom_ang": -1.7, "binding_energy_eV": {"r²SCAN": 535.4, "HSE06": 535.44, "PBEsol": 535.45}, "shifts": [{"from": "the substrate's own line", "eV": {"r²SCAN": 0.17, "HSE06": 0.13, "PBEsol": 0.11}, "initial-state_part_in_r²SCAN_eV": -0.22, "final-state_part_in_r²SCAN_eV": 0.39}], "in_r²SCAN": {"bader_charge_without_and_with_the_hole_e": [-1.38, -0.83], "correction_for_the_hole's_images_already_included_eV": 2.5}}], "agreement_of_the_functionals": {"shifts_whose_sign_they_agree_on": 8, "shifts_whose_sign_they_disagree_on": 0, "their_mean_span": "0.07 eV, or 7% of the shifts' mean size"}, "clean_face's_top_atoms'_binding_energies_in_r²SCAN_eV": ["O bonded to H and Ta, 1.2 Å deep: 535.55", "O bonded to H and Ta, 0.3 Å deep: 537.35", "O bonded to H and 2 Ta, 1.8 Å deep: 536.95", "O bonded to 2 Ta, 3.0 Å deep: 535.31", "O bonded to 3 Ta, 2.8 Å deep: 535.59"], "structure": {"about": "In Å, with z along the outward normal. The atoms with lines are numbered, and the rest of the species and the slab's nearest atoms follow.", "cell_ang": [[11.128, 0.0, 0.0], [-0.443, 11.412, 0.0], [0.0, 0.0, 26.0]], "atoms": ["Al1 0.00 0.00 0.00", "O2 -0.62 1.04 1.25", "C3 1.61 -0.98 0.47", "C4 -1.98 1.32 1.60", "C5 -2.01 1.80 3.04", "O6 -1.39 -0.83 -0.84", "O7 0.15 0.99 -1.54", "H 2.28 -1.11 -0.38", "H 1.38 -1.99 0.84", "H 2.17 -0.49 1.27", "C -2.58 2.33 0.64", "H -3.62 2.52 0.89", "H -2.53 1.97 -0.39", "H -2.03 3.28 0.70", "H -2.55 0.38 1.52", "H -1.56 1.06 3.70", "H -1.46 2.73 3.13", "H -3.04 1.97 3.36", "H -1.72 -1.74 -0.82", "H 0.24 2.35 0.78", "Ta -1.00 -0.09 -2.81", "Ta 0.88 2.94 -1.70", "O -2.25 1.32 -2.89", "O 0.75 2.97 0.18", "H 3.11 1.39 -0.89", "O 0.59 -1.44 -2.62", "O -2.11 -1.51 -3.36", "O -0.80 3.47 -2.34", "O 1.51 2.46 -3.55", "O 2.84 1.98 -1.60", "O 3.56 -0.25 -2.85", "O -0.24 0.31 -4.50", "O 3.23 -3.07 -2.69", "O -2.71 -3.56 -2.00", "O 3.35 -4.59 -0.22", "Ta -2.09 3.09 -3.75"]}, "run_times": ["the ground state of a slab in VASP, in PBEsol and then r²SCAN and then HSE06, with its answer to a field (117 atoms): 1,966 s on 16 vCPUs (AMD EPYC).", "a core hole of a slab in VASP, in PBEsol and then r²SCAN and then HSE06, 7 runs (117 atoms): 904 to 1,515 s each on 16 vCPUs (AMD EPYC, Intel Xeon)."]}